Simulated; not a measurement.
{"formula": "Ni2CoSi", "space_group": "P4/mmm", "property": "orbital make-up of the electronic states", "method": {"name": "r²SCAN, with Löwdin's projections of the states", "program": "our DFT code", "known_error": "In our tests on 61 crystals, our DFT code and VASP agreed within 0.05 eV on a centre and 1 point on a share nine times in ten, but another choice of orbitals often changes a share by 10 to 60% of itself, and typically moves a centre by 0.1 eV, or by 0.3 for an early metal's d and 0.7 for a metal's p."}, "notes": ["Our DFT code projects the states on free atoms' orbitals, made orthogonal by Löwdin's method, and our own script averages over energy, so counts and shares are approximate.", "A shell's centre is the mean energy of the middle 80% of its filled states, over all its element's atoms, and its marks are the means around their 10% and 90% points. Its count includes its share of the bonds, so a formally empty shell has one too.", "Energies are from the Fermi level, and states are counted down to −12 eV, or −17 for Si 3p. A shell may have gaps between its marks, so its centre is a mean and needn't be a level. Weight in a distant band can pull a mark far out, and the centre too.", "Densities of states are of both spins, and are converged to about 5%, except beside narrow peaks and in dips. Those at the Fermi level are averaged over about 0.1 eV, so beside a steep edge they take in its tail.", "The rest of the states lies in shells that aren't named, such as most elements' outer s, or in no orbital, as between the atoms. Most metals' empty p shells aren't projected on, so their neighbours' counts and shares take in part of that weight.", "The remaining notes are on the crystal's structure and ground state.", "r²SCAN puts the magnetic metals Cr, Fe and Co too low in energy beside many of their compounds, so one that has been made can seem unstable, most of all where that element is among its competing phases.", "r²SCAN can give a metal moments that are too large, or that the real one lacks, and can choose the wrong order."], "structure": {"cell": {"a": 3.437, "c": 3.534}, "sites": [["Ni", "2e", 0, 0.5, 0.5], ["Co", "1a", 0, 0, 0], ["Si", "1c", 0.5, 0.5, 0]], "relaxed_in": "r²SCAN", "starting_structure": "a calculated one from the Alexandria database"}, "values": {"filled_shells": {"Ni 3d": {"electrons_per_atom": 8.8, "centre_eV": -2.29, "lower_mark_eV": -4.4, "upper_mark_eV": -0.8}, "Co 3d": {"electrons_per_atom": 7.9, "centre_eV": -2.07, "lower_mark_eV": -4.5, "upper_mark_eV": -0.5}, "Si 3p": {"electrons_per_atom": 3.0, "centre_eV": -5.0, "lower_mark_eV": -7.6, "upper_mark_eV": -2.0}}, "states_at_the_fermi_level_per_eV_per_atom": 0.32, "mean_states_per_eV_per_atom_in_ranges_from_the_fermi_level": {"−1.5 to 0 eV": 1.68, "−0.3 to 0 eV": 0.6, "0 to 0.3 eV": 0.2, "0 to 1.5 eV": 0.5}, "shares_at_the_fermi_level_percent": {"Co 3d": 45, "Ni 3d": 44, "Si 3p": 4, "the rest": 7}, "states_at_the_fermi_level_per_eV_per_atom_of_its_element": {"Ni 3d": 0.28, "Co 3d": 0.58, "Si 3p": 0.049}}, "ground_state": {"method": "r²SCAN", "program": "our DFT code", "energy_above_hull_meV_per_atom": 69, "magnetic_order": "antiferromagnetic"}, "notes_on_the_results": {"notes": ["Within 1.5 eV of the Fermi level the density of states, per eV and atom and averaged over about 0.1 eV, is highest (2.54) at −1.35 eV. It stays above half of that from −1.88 to −0.43 eV, which reaches beyond those 1.5 eV. Within 1.5 eV of the Fermi level it is lowest (0.18) at +0.20 eV."]}, "run_times": {"this_property": ["Our DFT code, r²SCAN single point with density of states (16 atoms, 300 k-points, 1,805-point k-mesh for the density of states, spin-polarised): 33 s on 16 vCPUs (AMD EPYC)."]}}